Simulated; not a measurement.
{"formula": "Zr2TiSn", "space_group": "P4/mmm", "property": "Mössbauer parameters", "of": {"nucleus": "119Sn"}, "method": {"name": "r²SCAN", "program": "dft", "known_error": "In our tests its isomer shifts missed 27 measured ones by 0.12 mm/s on average, and its splittings were typically a quarter off, and too large for tin(II)."}, "notes": ["The parameters are for atoms at rest. Velocities are for the γ ray of 23.87 keV. The splitting has the sign of eQVzz, for the excited level's tabulated quadrupole moment Q of −132 mb (Stone, IAEA, INDC(NDS)-0833, 2021).", "The hyperfine field rests on the calculated magnetic order, leaves out its orbital and dipolar parts, and isn't given as a value. At Sb in Pd₂MnSb it was 15% too large (Phys. Rev. C 13, OSTI 7362589).", "The isomer shift is against CaSnO₃ or SnO₂, from the density at the nucleus by a straight line that is fitted to the measured shifts of 27 sites. How well it ranks similar crystals hasn't been tested.", "Spin–orbit coupling is left out, which can move the gradients at and beside Sn. In our tests it moved some heavy elements' by next to nothing, and Bi's in Bi₂Se₃ by over half.", "The gradients are those of the magnetic state, whose order, uneven filling of the orbitals or slight distortion can give a site a gradient or an asymmetry that the structure's symmetry forbids.", "The remaining notes are on the crystal's structure and ground state.", "r²SCAN can give a metal moments that are too large, or that the real one lacks, and can choose the wrong order."], "structure": {"cell": {"a": 4.505, "c": 4.197}, "sites": [["Zr", "2e", 0, 0.5, 0.5], ["Ti", "1a", 0, 0, 0], ["Sn", "1c", 0.5, 0.5, 0]], "relaxed_in": "r²SCAN", "starting_structure": "a calculated one from the Alexandria database"}, "values": {"sites": {"Sn": {"isomer_shift_mm_per_s": 1.5, "quadrupole_splitting_mm_per_s": 0.18, "Vzz_1e21_V_per_m2": -2.15, "asymmetry": 0, "Vzz_axis": "along c", "contact_hyperfine_field_T": null}}}, "ground_state": {"method": "r²SCAN", "program": "dft", "energy_above_hull_meV_per_atom": 68, "magnetic_order": "antiferromagnetic"}, "notes_on_the_results": {"notes": ["At Sn the calculation gives a contact hyperfine field of zero.", "By Löwdin's projections, Sn's valence shell holds 1.32 s and 3.30 p electrons, of which the p orbital along the axis of Vzz holds 1.07 electrons, and the two across it 1.12 each on average. These counts move charge from anions to cations, so they compare only between sites with like neighbours, and to about 0.03 electron. In our tests an imbalance of under 0.2 electron followed the gradient poorly. In a few test crystals an s electron was worth about +3.6 mm/s of shift, and a p electron −0.4."]}, "run_times": {"this_property": ["r²SCAN single point with electric field gradients, 2 runs (8 atoms, spin-polarised): 35 s (1,152 k-points) and 52 s (13×13×13 k-mesh) on 16 vCPUs (AMD EPYC).", "r²SCAN single point (8 atoms, 1,568 k-points, spin-polarised): 6.0 min on 16 vCPUs (AMD EPYC).", "Together these used 2.0 vCPU-hours."]}}